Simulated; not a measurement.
{"formula": "BaCaTe4", "space_group": "P4/nbm", "property": "Seebeck coefficient against doping and temperature", "of": {"carriers": "holes"}, "method": {"name": "Boltzmann equation at a constant relaxation time, on r²SCAN's bands with spin–orbit coupling and without rVV10", "program": "The DFT code and BoltzTraP2 26.3.1", "known_error": "In our tests on 18 doped crystals with gaps under 1 eV in r²SCAN, it missed 76 measured coefficients by 24 μV/K in the median, and nine in ten by under 100. Our checks add no k-points between the lines that a note describes, so a value can occasionally be off by several times what they show, above all where many bands cross near an edge, as in a supercell."}, "notes": ["Each mass is that of one parabolic band with as many holes and the same conductivity or Seebeck coefficient. Those are of the holes alone, and count the undoped crystal's own among them.", "The values without an axis are for grains of all orientations side by side.", "While one sign of carrier conducts, the coefficient depends on how the relaxation time changes with energy, and not on its length. The second set of values has scattering in proportion to the density of states, which in doped crystals missed measurements by more, nearly always falling short, and sometimes had the wrong sign.", "The highest power factor is sought among the dopings of 10¹⁷ to 10²¹ per cm³ that give the coefficient the carriers' own sign, and leave the Fermi level within 0.5 eV of the gap.", "Doping only moves the Fermi level in the static crystal's bands, which is crude at 10²¹ per cm³. Phonon drag and polarons are left out, and whether the crystal can be so doped or so heated isn't calculated."], "caution": "Some of these results are doubtful; see the notes after them.", "values": {"net_doping_per_cm3": [1e+18, 1e+19, 1e+20, 1e+21], "seebeck_coefficient_microvolt_per_K": {"300 K": [404, 214, 74, null], "600 K": [180, 294, 130, null], "900 K": [-5, 130, 168, null]}, "seebeck_coefficient_with_scattering_by_density_of_states_microvolt_per_K": {"300 K": [353, 166, 40, null], "600 K": [374, 248, 89, null], "900 K": [263, 249, 125, null]}, "seebeck_coefficient_by_axis_microvolt_per_K": {"a": {"300 K": [405, 215, 76, null], "600 K": [178, 296, 132, null], "900 K": [-5, 130, 170, null]}, "c": {"300 K": [393, 202, 42, null], "600 K": [204, 260, 79, null], "900 K": [null, null, 107, null]}}, "conductivity_over_relaxation_time_1e18_per_ohm_m_s": {"300 K": [0.072, 0.71, 6.5, null], "600 K": [0.15, 0.68, 6.2, null], "900 K": [1.0, 1.2, 5.9, null]}, "conductivity_over_relaxation_time_by_axis_1e18_per_ohm_m_s": {"a": {"300 K": [0.1, 0.99, 9.2, null], "600 K": [0.21, 0.95, 8.8, null], "900 K": [1.4, 1.7, 8.5, null]}, "c": {"300 K": [0.016, 0.15, 1.1, null], "600 K": [0.026, 0.12, 0.85, null], "900 K": [0.14, 0.17, 0.69, null]}}, "undoped_seebeck_coefficient_microvolt_per_K": {"300 K": 23, "600 K": -11, "900 K": -24}, "undoped_seebeck_coefficient_with_scattering_by_density_of_states_microvolt_per_K": {"300 K": 704, "600 K": 379, "900 K": 263}, "undoped_seebeck_coefficient_by_axis_microvolt_per_K": {"a": {"300 K": 17, "600 K": -14, "900 K": -25}, "c": {"300 K": 105, "600 K": null, "900 K": null}}, "undoped_conductivity_over_relaxation_time_1e18_per_ohm_m_s": {"300 K": 0.00049, "600 K": 0.13, "900 K": 1.0}, "undoped_conductivity_over_relaxation_time_by_axis_1e18_per_ohm_m_s": {"a": {"300 K": 0.00069, "600 K": 0.18, "900 K": 1.4}, "c": {"300 K": 9.9e-05, "600 K": 0.021, "900 K": 0.14}}, "undoped_carriers_of_each_sign_per_cm3": {"300 K": 3800000000000000.0, "600 K": 1.1e+18, "900 K": 9.6e+18}, "fermi_level_below_the_valence_band_top_eV": {"300 K": [-0.06, 0.01, 0.14, null], "600 K": [-0.14, -0.04, 0.12, null], "900 K": [-0.12, -0.09, 0.09, null]}, "conductivity_mass_in_electron_masses": {"300 K": [0.39, 0.4, 0.44, null], "600 K": [0.42, 0.42, 0.46, null], "900 K": [0.45, 0.46, 0.48, null]}, "seebeck_mass_in_electron_masses": {"300 K": [0.5, 0.5, 0.55, null], "600 K": [0.52, 0.53, 0.54, null], "900 K": [null, 0.53, 0.54, null]}, "highest_power_factor_over_relaxation_time_1e10_W_per_m_K2_s": {"300 K": 3.9, "600 K": 10, "900 K": 17}, "doping_at_that_power_factor_per_cm3": {"300 K": 4e+19, "600 K": 8e+19, "900 K": 2e+20}, "seebeck_coefficient_at_that_power_factor_microvolt_per_K": {"300 K": 126, "600 K": 142, "900 K": 141}, "gap_of_these_bands_eV": 0.46}, "structure": {"origin_choice": 2, "cell": {"a": 7.005, "c": 8.461}, "sites": [["Ba", "2a", 0.25, 0.25, 0], ["Ca", "2b", 0.25, 0.25, 0.5], ["Te", "8m", 0.1091, 0.8909, 0.2734]], "relaxed_in": "r²SCAN+rVV10", "starting_structure": "a calculated one from the Alexandria database"}, "ground_state": {"method": "r²SCAN+rVV10", "program": "dft", "energy_above_hull_meV_per_atom": 34, "magnetic_order": "none"}, "notes_on_the_results": {"notes": ["The undoped crystal's own electrons and holes change the coefficient by 10 μV/K or more up to 10¹⁹ per cm³ at 600 K and up to 10¹⁹ at 900 K, and the second set's often at heavier doping and lower temperature too. Those values, of which some even have their sign reversed, hang on the gap, and on giving electrons and holes the same relaxation time. r²SCAN usually makes a gap too narrow. HSE06 gives these bands a gap of 0.80 eV.", "The bands have a gap of 0.46 eV, against a gap of 0.51 eV without spin–orbit coupling.", "Within 0.3 eV of their top, the valence bands have maxima at Γ (one valley).", "The sums count the calculated bands' states within 1.2 eV of the band edges, with BoltzTraP2's limit on the Fermi function's argument (fd._FD_XMAX) set to 60. For the second set, our script finds the mean squared velocity at each energy in bins of 0.005 meV, on up to eight randomly shifted k-meshes.", "BoltzTraP2 interpolated the bands from 539 k-points that symmetry leaves distinct, and misses further points near the edges by about 2 meV. The crystal's lattice planes lie up to 8.5 Å apart, so each k-point near a band edge was put on a line of 12 across the zone, at right angles to those planes. As a check, the sums were repeated with lines of half as many, and with a Fourier series that is smoother from one line to the next, each time with other random shifts. That changes the given tables of Seebeck coefficients and conductivities by 4% or less, with a coefficient's size taken as at least 86 μV/K and at most 500. Any that it changes by over 5%, or doesn't give, is null, as is an axis's coefficient wherever its conductivity is. So is any mass or power factor that rests on one, or itself changes by over 10%, or whose best doping isn't settled. A Seebeck mass is also null where the coefficient is under 10 μV/K in size.", "The undoped values hang on the gap, and the coefficient above all on the assumption that electrons and holes have the same relaxation time. At 600 and 900 K the two sets disagree even in its sign, so the bands alone don't settle it. At 300 K they hold only for a perfect crystal, since a real one's defects can outnumber so few carriers.", "A Seebeck coefficient is also null where the Fermi level would lie over 0.5 eV beyond the gap, which wasn't calculated.", "The remaining notes are on the crystal's structure and ground state.", "In r²SCAN+rVV10, a gap as narrow as this crystal's is often half the real one, or less."]}, "run_times": {"this_property": ["r²SCAN single point, 2 runs (12 atoms): 8 s (36 k-points) and 15 s (96 k-points) on 4 vCPUs.", "r²SCAN single point with band energies, 2 runs (12 atoms, 64 k-points): 14 s (bands at 10 k-points) and 2.0 min (bands at 39 k-points) on 4 vCPUs.", "r²SCAN+SOC single point with band energies, 5 runs (12 atoms, 48 k-points): from 29 s (bands at 18 k-points) to 3.0 min (bands at 109 k-points) on 16 vCPUs, summing to 8.1 min.", "r²SCAN+SOC single point with band energies (12 atoms, 48 k-points, bands at 185 k-points): 15 min on 16 vCPUs (Intel Xeon).", "BoltzTraP2, band interpolation and Boltzmann transport, 3 runs (12 atoms, 7 bands): from 12 s to 18 s (both of those: 539 irreducible k-points) on 4 vCPUs (AMD EPYC), summing to 44 s.", "BoltzTraP2, band interpolation and search for valleys (12 atoms, 7 bands, 360 irreducible k-points): 6 s on 4 vCPUs (AMD EPYC).", "Together these used 6.4 vCPU-hours."]}}